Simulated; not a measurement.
{"formula": "HfS2", "space_group": "Fd-3m", "property": "Seebeck coefficient against doping and temperature", "of": {"carriers": "holes"}, "method": {"name": "Boltzmann equation at a constant relaxation time, on r²SCAN's bands with spin–orbit coupling", "program": "The DFT code and BoltzTraP2 26.3.1", "known_error": "In our tests on 18 doped crystals with gaps under 1 eV in r²SCAN, it missed 76 measured coefficients by 24 μV/K in the median, and nine in ten by under 100."}, "notes": ["BoltzTraP2 interpolated the bands from 38 k-points that symmetry leaves distinct, and misses further points near the edges by about 1 meV.", "Each mass is that of one parabolic band with as many holes and the same conductivity or Seebeck coefficient. Those are of the holes alone, and count the undoped crystal's own among them.", "While one sign of carrier conducts, the coefficient depends on how the relaxation time changes with energy, and not on its length. The second set of values has scattering in proportion to the density of states, which in doped crystals missed measurements by more, nearly always falling short, and sometimes had the wrong sign.", "Doping only moves the Fermi level in the static crystal's bands, which is crude at 10²¹ per cm³. Phonon drag and polarons are left out, and whether the crystal can be so doped or so heated isn't calculated."], "caution": "Some of these results are doubtful; see the notes after them.", "structure": {"origin_choice": 2, "cell": {"a": 10.359}, "sites": [["Hf", "16c", 0, 0, 0], ["S", "32e", 0.246, 0.246, 0.246]], "relaxed_in": "r²SCAN", "starting_structure": "a calculated one from the Alexandria database"}, "values": {"net_doping_per_cm3": [1e+18, 1e+19, 1e+20, 1e+21], "seebeck_coefficient_microvolt_per_K": {"300 K": [536, 340, 164, 68], "600 K": [654, 458, 268, 122], "900 K": [312, 520, 333, 161]}, "seebeck_coefficient_with_scattering_by_density_of_states_microvolt_per_K": {"300 K": [465, 271, 102, 28], "600 K": [568, 374, 187, 60], "900 K": [-216, 408, 248, 96]}, "conductivity_over_relaxation_time_1e18_per_ohm_m_s": {"300 K": [0.029, 0.29, 2.7, 22], "600 K": [0.025, 0.25, 2.4, 22], "900 K": [0.037, 0.23, 2.2, 21]}, "undoped_seebeck_coefficient_microvolt_per_K": {"600 K": -378, "900 K": -259}, "undoped_seebeck_coefficient_with_scattering_by_density_of_states_microvolt_per_K": {"600 K": -700, "900 K": -491}, "undoped_conductivity_over_relaxation_time_1e18_per_ohm_m_s": {"600 K": 0.0011, "900 K": 0.037}, "undoped_carriers_of_each_sign_per_cm3": {"600 K": 1.2e+16, "900 K": 4.4e+17}, "fermi_level_below_the_valence_band_top_eV": {"300 K": [-0.1, -0.03, 0.04, 0.2], "600 K": [-0.26, -0.14, -0.01, 0.18], "900 K": [-0.43, -0.26, -0.08, 0.15]}, "conductivity_mass_in_electron_masses": {"300 K": [0.97, 0.98, 1.1, 1.3], "600 K": [1.1, 1.1, 1.2, 1.3], "900 K": [1.2, 1.2, 1.3, 1.4]}, "seebeck_mass_in_electron_masses": {"300 K": [1.4, 1.4, 1.5, 2.3], "600 K": [1.8, 1.8, 1.8, 2.3], "900 K": [2.0, 2.0, 2.1, 2.3]}, "highest_power_factor_over_relaxation_time_1e10_W_per_m_K2_s": {"300 K": 10, "600 K": 32, "900 K": 54}, "doping_at_that_power_factor_per_cm3": {"300 K": 1e+21, "600 K": 1e+21, "900 K": 1e+21}, "seebeck_coefficient_at_that_power_factor_microvolt_per_K": {"300 K": 68, "600 K": 122, "900 K": 161}, "with_a_coefficient_of_at_least_100_microvolt_per_K": {"highest_power_factor_over_relaxation_time_1e10_W_per_m_K2_s": {"300 K": 8.2}, "doping_at_that_power_factor_per_cm3": {"300 K": 3e+20}, "seebeck_coefficient_at_that_power_factor_microvolt_per_K": {"300 K": 101}}, "gap_of_these_bands_eV": 0.9}, "ground_state": {"method": "r²SCAN", "program": "dft", "energy_above_hull_meV_per_atom": 9, "magnetic_order": "none"}, "notes_on_the_results": {"notes": ["The undoped crystal's own electrons and holes change the coefficient by 10 μV/K or more up to 10¹⁸ per cm³ at 900 K, and the second set's often at heavier doping and lower temperature too. Those values hang on the gap, and on giving electrons and holes the same relaxation time. r²SCAN usually makes a gap too narrow. HSE06 gives these bands a gap of 1.37 eV.", "The bands have a gap of 0.90 eV, against a gap of 0.95 eV without spin–orbit coupling.", "Within 0.3 eV of their top, the valence bands have maxima at Γ (one valley, shared by 2 bands) and at Γ (one valley, 0.17 eV lower).", "The undoped values hang on the gap, and the coefficient above all on the assumption that electrons and holes have the same relaxation time. At 600 K they hold only for a perfect crystal, since a real one's defects can outnumber so few carriers. At 300 K the gap is too wide for the sums to give them.", "The highest power factor is sought among the dopings of 10¹⁷ to 10²¹ per cm³ that give the coefficient the carriers' own sign, and leave the Fermi level within 0.5 eV of the gap. At 300, 600 and 900 K it is still rising at one of those limits. At 300 K its coefficient is under 100 μV/K in size, so the carriers' own conduction of heat would leave a poor thermoelectric.", "The remaining notes are on the crystal's structure and ground state.", "The crystal lies 9 meV per atom above another structure of this formula, one from the Materials Project in space group P-3m1.", "At its size, the gap in r²SCAN is typically 20 to 40% too narrow, by our tests, and can be under half the real one."]}, "run_times": {"this_property": ["r²SCAN+SOC single point with band energies, 3 runs (12 atoms, 4×4×4 k-mesh): from 10 s (bands at 10 k-points) to 22 s (bands at 42 k-points) on 16 vCPUs (AMD EPYC), summing to 44 s.", "BoltzTraP2, band interpolation and Boltzmann transport (12 atoms, 9 bands, 38 irreducible k-points): 2 s on 4 vCPUs (AMD EPYC).", "BoltzTraP2, band interpolation and search for valleys (12 atoms, 9 bands, 38 irreducible k-points): 1 s on 4 vCPUs (AMD EPYC).", "Together these used 12 vCPU-minutes."]}}